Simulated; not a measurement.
{"formula": "Ca6Cr2N6H", "space_group": "R-3", "property": "band gap", "method": {"name": "HSE06, without phonons or spin–orbit coupling", "program": "dft", "known_error": "In our tests on 44 magnetic insulators of 3d metals, HSE06 missed the measured gap, mostly an edge of absorption, by 0.7 eV on average, and was usually too wide."}, "notes": ["Whether the gap is direct is judged in the zone of the magnetic cell, which is 4 times as large as the crystal's primitive cell and folds its bands.", "HSE06 can open a false gap in a magnetic chalcogenide, pnictide or intermetallic compound of V, Cr, Fe, Co or Ni that is really a metal, or make a real gap far too wide: in one of our tests three times the measured one.", "The remaining notes are on the crystal's structure and ground state.", "r²SCAN can choose the wrong magnetic order, or give one to a crystal that really has none."], "caution": "The crystal's structure or ground state is in some doubt; see the notes after the results.", "values": {"band_gap_eV": 1.08, "gap_type": "indirect", "least_direct_gap_eV": 1.13}, "structure": {"cell": {"a": 8.964, "c": 9.18}, "sites": [["Ca", "18f", 0.0541, 0.2688, 0.1586], ["Cr", "6c", 0, 0, 0.3762], ["N", "18f", 0.0444, 0.2104, 0.6813], ["H", "3a", 0, 0, 0]], "relaxed_in": "r²SCAN", "starting_structure": "a calculated one from the Materials Project"}, "ground_state": {"method": "r²SCAN", "program": "dft", "energy_above_hull_meV_per_atom": 0, "band_gap_eV": 0.2, "magnetic_order": "antiferromagnetic", "kind_of_order_is_decided_in_this_method": false}, "notes_on_the_results": {"notes": ["The remaining notes are on the crystal's structure and ground state.", "The magnetic order is undecided, since the states that were compared may fill their orbitals differently.", "In its magnetic order, a distortion shifts atoms by up to 0.04 Å, which is averaged out in the structure that is given.", "Calculated moments can open a gap as narrow as this crystal's in one that is really a metal, as r²SCAN's do in TaSe₂, though a real gap may also be wider."]}, "run_times": {"this_property": ["HSE06 single point with band energies (60 atoms, 8 k-points, bands at 5 k-points, spin-polarised): 2.9 min on 32 vCPUs (AMD EPYC)."]}}